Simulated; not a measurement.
{"formula": "Y3Rh4In", "space_group": "R-3m", "property": "electric field gradients and quadrupole couplings", "method": {"name": "r²SCAN", "program": "dft", "known_error": "In our tests on 74 crystals, 83 quadrupole couplings of various elements lay typically 10% from the measured ones, and within 25% four times in five, though small ones can be far off."}, "notes": ["Spin–orbit coupling is left out, which can move the gradients at and beside In. In our tests it moved some heavy elements' by next to nothing, and Bi's in Bi₂Se₃ by over half."], "caution": "Some of these results are doubtful; see the notes after them.", "structure": {"cell": {"a": 4.755, "c": 23.229}, "sites": [["Y", "3a", 0, 0, 0], ["Y", "6c", 0, 0, 0.2449], ["Rh", "6c", 0, 0, 0.124], ["Rh", "6c", 0, 0, 0.3761], ["In", "3b", 0, 0, 0.5]], "relaxed_in": "r²SCAN", "starting_structure": "a guess, made by putting other elements into another crystal's structure, and relaxing or resizing it with learned potentials"}, "values": {"sites": null}, "ground_state": {"method": "r²SCAN", "program": "dft", "energy_above_hull_meV_per_atom": 17, "magnetic_order": "none"}, "notes_on_the_results": {"notes": ["The gradients are for atoms at rest. Vzz is the tensor's principal value of largest size, in 10²¹ V/m², and η its asymmetry. C_Q is the size of eQVzz/h, for ¹¹⁵In, which has spin 9/2 and Q = +772 mb (Stone, IAEA, INDC(NDS)-0833, 2021). A site's number counts its element's sites in the structure's order. None is given as a value, since a gradient at In didn't settle.", "The gradient at In didn't settle, since its Vzz of about −0.42 changes by 0.15 on a coarser mesh of k-points.", "Vzz at other sites: Y1 +0.71, Y2 +0.90, Rh1 +5.74, Rh2 −3.30.", "At another element's site that isn't called unsure, a coarser mesh of k-points may change the gradient by up to a quarter, or by 0.04 × 10²¹ V/m² where it is small.", "The remaining notes are on the crystal's structure and ground state.", "Learned potentials relaxed some other structures of this formula and put them higher, and DFT didn't calculate them, so one may still be lower."]}, "run_times": {"this_property": ["r²SCAN single point with electric field gradients, 2 runs (8 atoms): 8 s (1,323 k-points) and 12 s (2,916 k-points) on 16 vCPUs (AMD EPYC)."]}}